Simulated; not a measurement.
{"formula": "La2TiAu3Al4", "space_group": "P-4m2", "property": "electric field gradients and quadrupole couplings", "method": {"name": "r²SCAN", "program": "dft", "known_error": "These runs use the DFT code's usual PAW data, as the ground state did."}, "notes": ["The gradients are for atoms at rest. Vzz is the tensor's principal value of largest size. A coupling is the size of eQVzz/h, for the isotope's tabulated quadrupole moment Q (Stone, IAEA, INDC(NDS)-0833, 2021). A site's number counts its element's sites in the structure's order.", "Spin–orbit coupling is left out, which can move the gradients at and beside Au. In our tests it moved some heavy elements' by next to nothing, and Bi's in Bi₂Se₃ by over half.", "At La, Ti, Al1, Al2 and Al3, a coarser mesh of k-points may change the gradient by up to a quarter, or by 0.04 × 10²¹ V/m² where it is small.", "The gradients are those of the magnetic state, whose order, uneven filling of the orbitals or slight distortion can give a site a gradient or an asymmetry that the structure's symmetry forbids. Where it makes a site's atoms differ, the largest is given. An NQR line leaves out the hyperfine field of that order, which would split it."], "caution": "Some of these results are doubtful; see the notes after them.", "structure": {"cell": {"a": 4.352, "c": 11.104}, "sites": [["La", "2g", 0, 0.5, 0.2504], ["Ti", "1a", 0, 0, 0], ["Au", "1b", 0.5, 0.5, 0], ["Au", "2g", 0, 0.5, 0.6276], ["Al", "1c", 0.5, 0.5, 0.5], ["Al", "1d", 0, 0, 0.5], ["Al", "2g", 0, 0.5, 0.8596]], "relaxed_in": "r²SCAN", "starting_structure": "a calculated one from the Alexandria database"}, "values": {"sites": {"La": {"Vzz_1e21_V_per_m2": -6.1, "asymmetry": 0.98, "isotope": "139La", "quadrupole_coupling_size_MHz": 30.4, "highest_NQR_line_MHz": 5.84}, "Ti": {"Vzz_1e21_V_per_m2": -2.84, "asymmetry": 0.0, "isotope": "49Ti", "quadrupole_coupling_size_MHz": 17.0, "highest_NQR_line_MHz": 3.64}, "Au1": {"Vzz_1e21_V_per_m2": 8.15, "asymmetry": 0.0, "Vzz_axis": "along c", "isotope": "197Au", "quadrupole_coupling_size_MHz": 108, "highest_NQR_line_MHz": 53.9}, "Au2": {"Vzz_1e21_V_per_m2": -1.66, "asymmetry": 1.0, "isotope": "197Au", "quadrupole_coupling_size_MHz": 21.9, "highest_NQR_line_MHz": 12.7}, "Al1": {"Vzz_1e21_V_per_m2": -0.86, "asymmetry": 0.0, "isotope": "27Al", "quadrupole_coupling_size_MHz": 3.06, "highest_NQR_line_MHz": 0.917}, "Al2": {"Vzz_1e21_V_per_m2": -0.9, "asymmetry": 0.0, "isotope": "27Al", "quadrupole_coupling_size_MHz": 3.17, "highest_NQR_line_MHz": 0.952}, "Al3": {"Vzz_1e21_V_per_m2": -1.92, "asymmetry": 0.68, "isotope": "27Al", "quadrupole_coupling_size_MHz": 6.79, "highest_NQR_line_MHz": 1.89}}}, "ground_state": {"method": "r²SCAN", "program": "dft", "energy_above_hull_meV_per_atom": 58, "magnetic_order": "antiferromagnetic"}, "notes_on_the_results": {"notes": ["At Au2, a coarser mesh of k-points changes the gradient by 13%.", "By Löwdin's projections in the DFT code, Au1's d orbitals hold 9.53 electrons, and dxy + dx²−y² − (dxz + dyz)/2 − dz² is −0.01, with z along the axis of Vzz; Au2's d orbitals hold 9.53 electrons, and dxy + dx²−y² − (dxz + dyz)/2 − dz² is +0.01, with z along the axis of Vzz. These counts move charge from anions to cations, so they compare only between sites with like neighbours, and to about 0.03 electron. A positive imbalance makes Vzz more positive, but uneven p orbitals, which aren't counted, often outweigh it.", "The gradient at Au1 and Au2 is less sure than the known error says. Those of linear gold(I) were 11 to 38% too small, and those of square-planar gold(III) up to 1.9 mm/s off, most of all where the measured one is near zero.", "Where the asymmetry is near 1, Vzz's sign and axis say little.", "The remaining notes are on the crystal's structure and ground state.", "DFT often gives a metal weak moments that the real one lacks, so this one's may not be real."]}, "run_times": {"this_property": ["r²SCAN single point with electric field gradients (20 atoms, 512 k-points, spin-polarised): 5.7 min on 16 vCPUs (Intel Xeon).", "r²SCAN single point with electric field gradients on a coarser k-mesh as a check (20 atoms, 243 k-points, spin-polarised): 5.6 min on 4 vCPUs (Intel Xeon).", "r²SCAN single point (20 atoms, 243 k-points, spin-polarised): 2.5 min on 16 vCPUs (AMD EPYC).", "Together these used 2.6 vCPU-hours."]}}